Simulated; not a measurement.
{"property": "adsorption energy", "adsorbate": "Mo(CO)6", "adsorbate_name": "hexacarbonylmolybdenum", "adsorbate_formula": "C6MoO6", "surface": "bare MgO(100)", "series": ["Adsorption of compounds of Mo on bare MgO(100), changing the ligands", "Adsorption of Mo(CO)6 on bare oxides, changing the oxide"], "definition": "The energy of the slab with one adsorbate, less those of the relaxed clean slab and the free adsorbate, so that a negative one means binding. It has no zero-point, thermal or spin–orbit term.", "method": "Plane-wave PAW DFT, with a dipole correction and Gaussian smearing of 0.01 eV, extrapolated to none. r²SCAN+rVV10 relaxed the slabs at a cutoff of 570 eV with the Γ point. rev-vdW-DF2, RPBE-D3, HSE06-D3 and ωB97M-V are self-consistent single points on those structures, at 510 eV (570 for ωB97M-V). D3 is the dftd3 library's, with zero damping for RPBE and Becke–Johnson damping for HSE06. The free adsorbate is in a box, at Γ, relaxed from a conformer that the learned potential OrbMol chose. The DFT code's cutoffs are the middle of a smooth edge, and its single points have its search for lower electronic states. The slab's runs have no spin, and that with the adsorbate was tested for a magnetic state.", "slab": "The slab was cut from the bulk crystal, with 3 planes, of which the lowest is held. Its back is bare and relaxed. Its cell has 48 Mg and 48 O, and one adsorbate on one side, which is 0.71 per nm².", "search": "The learned potential PET-MAD with D3 and another learned potential proposed poses from 240 starts and 64 further moves. DFT took a few steps in 10 trials, and went on to relax 4. The search was for the whole molecule, and didn't look for its reactions, whose products may lie much lower. Starts were put in contact, so a barrier may lie between the gas and a structure here.", "known_errors": "Against 25 measured energies of small molecules on bare MgO, TiO₂ and ZnO, r²SCAN+rVV10 passed our check. It missed them by 0.12 eV on average (20% of their mean), always binding too strongly, and changes between like cases by 0.08 eV (23%). The other methods' errors in the energies were 9% in rev-vdW-DF2, 17% in RPBE-D3, 24% in HSE06-D3 and 19% in ωB97M-V. None of those adsorbates had Mo, so this case counts as unchecked. In 76 adsorptions of molecules on silicon and, less often, its oxide and nitride, mostly weak ones, the mean differences from our values corrected to CCSD(T) were 8% (0.05 eV) for r²SCAN+rVV10, 10% for rev-vdW-DF2, 12% for ωB97M-V, 15% for RPBE-D3 and 17% for HSE06-D3. In 70 random cases, two searches that were at least as thorough as this one differed by over 0.05 eV in five (by up to 1.2 eV, or about 50%), and in a sixth only one of them found a minimum with the molecule whole. So a lower structure is missed in a few per cent or more. In 25 cases, 1.3 to 2 times the area moved the energy by 0.02 eV on average (1%), and 0.19 at most. In 27 cases on nine crystalline faces, a slab half as thick again moved it by 0.01 eV on average (1%) and 0.08 at most, but on rutile TiO₂(110) the thickness moved it by up to 0.3 eV (12%).", "adsorption_energy_eV": {"r²SCAN+rVV10": -0.59, "rev-vdW-DF2": -0.26, "RPBE-D3": -0.26, "HSE06-D3": -0.81, "ωB97M-V": -0.43}, "agreement": "The 5 functionals agree on the sign. They span 0.55 eV, or 93% of r²SCAN+rVV10's value.", "in_r²SCAN+rVV10": {"geometry": {"about": "A bond here is a distance within 0.4 Å of the sum of two covalent radii, or 0.3 Å with H.", "binding": "1 of its C is bonded to 1 O of the surface; 1 of its O is bonded to 4 Mg of the surface; 2 of its O are each bonded to 1 Mg of the surface. Within the slab 4 Mg–O bonds opened.", "bonds_to_the_surface": {"adsorbate C (which had bonds to 1 Mo and 1 O) to surface O (which had bonds to 5 Mg)": {"ang": [1.24], "bond_index_ICOBI": [1.64]}, "adsorbate O (which had bonds to 1 C) to surface Mg (which had bonds to 5 O)": {"ang": [2.11, 2.26, 2.26, 2.35, 2.35, 2.39], "bond_index_ICOBI": [0.11, 0.08, 0.08, 0.07, 0.07, 0.07]}}, "height_of_its_lowest_O_over_the_outermost_Mg_and_O_ang": 0.27, "its_most_changed_bonds_free_and_adsorbed_ang": {"C–O": [[1.141, 1.41], [1.141, 1.163], [1.141, 1.162], [1.141, 1.147]], "Mo–C": [[2.054, 2.289], [2.054, 2.002], [2.054, 2.009], [2.054, 2.013]]}, "angles_free_and_adsorbed_deg": {"at its bonded C": [[179.9], [126.1]]}, "largest_move_in_the_slab_but_for_H_ang": {"O": 2.39}, "shortest_distance_to_its_periodic_images_ang": 6.15}, "parts_of_the_energy_eV": {"straining_the_slab": 6.71, "straining_the_adsorbate": 3.83, "between_its_periodic_images_without_the_slab": -0.01, "joining_the_two_in_those_shapes": -11.12}, "rVV10's_term_within_the_whole_eV": -0.52, "bader_charges_e": {"net_on_the_adsorbate's_atoms": -0.6, "at_its_closest_bonds_before_and_after": {"adsorbate C (which had bonds to 1 Mo and 1 O)": [0.93, 1.09], "surface O (which had bonds to 5 Mg)": [-1.74, -1.3], "adsorbate O (which had bonds to 1 C)": [-1.18, -1.45], "surface Mg (which had bonds to 5 O)": [1.74, 1.74]}}, "dipole_of_the_free_adsorbate_debye": 0.0, "shift_of_the_vacuum_level_on_adsorption_eV": 1.05, "other_relaxed_structures": [{"binding": "Its O is near enough to the surface's Mg for a long or partial bond.", "closest_bonds": ["adsorbate O (which had bonds to 1 C) to surface Mg (which had bonds to 5 O), 2.61 Å"], "energy_from_the_same_zero_eV": -0.51}], "structure": {"about": "In Å, from the slab's nearest atom, with z along the outward normal.", "cell_ang": [[11.866, 0.0, 0.0], [0.0, 11.866, 0.0], [0.0, 0.0, 25.0]], "adsorbate": ["Mo -2.02 -1.96 1.33", "C -1.99 -3.86 0.68", "O -2.13 -4.98 0.38", "C -0.86 -0.84 -0.29", "O -1.01 -1.00 -1.69", "C -0.11 -2.13 2.12", "O 0.94 -2.28 2.55", "C -3.91 -2.01 0.64", "O -5.02 -2.17 0.34", "C -2.78 -2.67 3.05", "O -3.20 -3.06 4.04", "C -2.32 -0.01 1.97", "O -2.54 1.06 2.29"], "nearest_atoms_of_the_slab": ["O 0.00 0.00 0.00", "Mg -2.49 -2.48 -1.99", "Mg -2.51 0.66 -2.04", "Mg 0.65 -2.50 -2.04", "Mg -5.39 -2.39 -1.96", "Mg 0.65 0.66 -1.89", "Mg -2.40 -5.38 -1.96", "Mg -0.92 -0.91 -4.21", "O -0.89 -3.87 -2.04", "O -3.88 -0.88 -2.04", "O -0.95 2.04 -2.02", "O 2.03 -0.94 -2.02", "O -2.38 -2.37 -4.09", "O -3.90 -3.90 -2.02", "O -2.39 0.55 -4.10", "O 0.54 -2.38 -4.10", "O 0.54 0.54 -4.08", "O -6.87 -0.91 -2.02", "O -0.92 -6.86 -2.02", "O -6.86 -3.89 -2.01", "O -3.89 -6.85 -2.01", "Mg 0.56 -5.39 -2.05", "Mg -5.40 0.57 -2.05", "Mg -3.90 -0.92 -4.11", "Mg -0.93 -3.89 -4.11", "Mg -0.92 2.05 -4.10", "Mg 2.04 -0.91 -4.10"]}}, "orbital_levels_from_the_vacuum_eV": {"about": "A thin slab's edges differ from a thick crystal's, and may be those of either face. An empty level within 1.2 eV of the vacuum is left out.", "r²SCAN+rVV10": {"clean_slab_over_the_whole_zone": {"highest_filled": -5.45, "lowest_empty": -1.36}, "free_adsorbate": {"highest_filled": -6.56, "lowest_empty": -2.65}, "with_the_adsorbate_on_the_mesh": {"highest_filled": -6.1, "lowest_empty": -2.75, "shares_of_those_on_the_adsorbate": [0.91, 0.95]}}, "HSE06": {"clean_slab_over_the_whole_zone": {"highest_filled": -6.1, "lowest_empty": -1.22}, "free_adsorbate": {"highest_filled": -6.91, "lowest_empty": -2.27}, "with_the_adsorbate_on_the_mesh": {"highest_filled": -6.45, "lowest_empty": -2.37, "shares_of_those_on_the_adsorbate": [0.93, 0.95]}}}, "runs_below": "They are those on the slab with its adsorbate, and any that ran out of memory. The references' had like inputs, and are left out with their warnings. The first steps were stopped after six on purpose, which the DFT code can call a failure.", "run_times": ["relaxations with a learned potential, and not DFT (109 atoms): 57 s on one shared H100.", "search for poses with the learned potential PET-MAD-S 1.6.0 and D3 (109 atoms): 1,590 s on 16 vCPUs (AMD EPYC).", "r²SCAN+rVV10 first steps from several poses in the DFT code, 3 runs (109 atoms): 309 to 1,409 s each on 8 vCPUs (AMD EPYC, Intel Xeon).", "r²SCAN+rVV10 relaxation, 4 runs (109 atoms): 36 to 270 s each on 8 vCPUs (AMD EPYC, Intel Xeon).", "r²SCAN+rVV10 single point, 2 runs (109 atoms): 193 to 234 s each on 8 vCPUs (AMD EPYC, Intel Xeon).", "rev-vdW-DF2 and RPBE single points (109 atoms): 87 s on 8 vCPUs (Intel Xeon).", "HSE06 single point (109 atoms): 337 s on 8 vCPUs (AMD EPYC).", "ωB97M-V single point (109 atoms): 1,636 s on 8 vCPUs (AMD EPYC)."]}